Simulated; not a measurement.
{"formula": "Cs3Pr2PmS6", "space_group": "C2/m", "property": "point defect", "of": {"defect": "Mn on Pm's site"}, "method": {"name": "DD-RSH-CAM supercell at one k-point, with the atoms held where r²SCAN+rVV10 left them after a search in PBEsol, and corrected for its size", "program": "VASP 6.6.1, with our DFT code for the band gap and the permittivities, and pydefect 0.10.1 for the correction", "known_error": "Only four levels of V to Ni in semiconductors were checked, which were 0.5 eV from measured ones on average and up to 1.2."}, "notes": ["Charges from +4 to −2 were calculated, in a supercell of 48 atoms whose images lie 11.9 Å apart. There, at one mean-value k-point, away from Γ, VASP relaxed 42 defect structures with PBEsol, and then, with r²SCAN+rVV10, the best at each charge that the defect held. A relaxation stops, often at its first step in the second functional, once it is predicted to gain under 4 meV more in the first or 8 meV in the second, and that gain is counted. One that runs out of steps may have up to 50 meV left. The size correction (after Kumagai and Oba) uses a static permittivity of 8.7 to 14.4 by axis.", "Where Mn has a partly filled d or f shell, its levels are less sure, since its structures and spins come from semilocal functionals, and a hybrid too can misplace such a shell.", "Only the nearest neighbours are listed, so longer bonds may be left out.", "The remaining notes are on the crystal's structure and ground state.", "Pr and Pm are calculated as trivalent, with their 4f electrons held in the core, so those moments and levels are left out. Their PAW files are pslibrary's, regenerated with an added f projector that was set by agreement with VASP.", "The gap in r²SCAN+rVV10 is usually too narrow, but the 4f levels that are left out, above all Pr's and Tb's, can really lie inside a wide gap, and make the real one narrower still."], "caution": "Some of these results are doubtful; see the notes after them.", "values": {"host_band_gap_eV": 3.71, "stable_charges": [3, 0, -1], "transition_levels": [{"charges": "+3/0", "above_valence_band_eV": 0.78, "below_conduction_band_eV": 2.93}, {"charges": "0/-1", "above_valence_band_eV": 0.79, "below_conduction_band_eV": 2.92}]}, "structure": {"cell": {"a": 7.309, "b": 12.66, "c": 8.42, "beta": 106.81}, "sites": [["Cs", "2a", 0, 0, 0], ["Cs", "4g", 0, 0.3327, 0], ["Pr", "4h", 0, 0.1667, 0.5], ["Pm", "2d", 0, 0.5, 0.5], ["S", "4i", 0.2336, 0, 0.6893], ["S", "8j", 0.2278, 0.3352, 0.6891]], "relaxed_in": "r²SCAN+rVV10", "starting_structure": "a calculated one from the Alexandria database"}, "ground_state": {"method": "r²SCAN+rVV10", "program": "our DFT code", "energy_above_hull_meV_per_atom": 3, "magnetic_order_without_4f_moments": "none"}, "notes_on_the_results": {"notes": ["VASP then ran DD-RSH-CAM on seven of the defect's structures and on the perfect cell, with the atoms held. Those are the states that were stable in r²SCAN or might become so, with any other spin that lay lowest in PBEsol but that neither of the two could hold, and the hybrid hasn't tested any other charge. The valence-band top is the perfect cell's highest level, moved by r²SCAN's step from its k-point to the true top, and the gap of 3.7 eV is DD-RSH-CAM's by our DFT code. The 4f electrons of Pr and Pm are held in the core, so any band edge, level or trapping that they would bring is left out. DD-RSH-CAM's share of exact exchange falls from 100% at short range to 21% at long range, which is the inverse of the crystal's electronic permittivity, and is half way between at 0.4 Å.", "As the Fermi level rises through the gap, the defect's charge goes from +3 to 0, then −1. (+3/0) lies 0.78 eV above the valence-band top and 2.93 eV below the conduction-band bottom. It takes more than one electron at once (negative U), and there the charge +2 lies 0.59 eV higher and +1 lies 0.20 eV higher. (0/−1) lies 0.79 eV above the valence-band top and 2.92 eV below the conduction-band bottom.", "Counting from the valence-band top, the study from r²SCAN+rVV10's energies, in HSE06's gap of 3.0 eV, has (+3/+1) at 0.31 eV; (+1/0) at 1.06 eV; (0/−1) at 1.36 eV. That puts (+3/+1) 2.69 eV, (+1/0) 1.94 eV and (0/−1) 1.64 eV below HSE06's conduction-band bottom.", "At a charge of +3, with three unpaired electrons and 81% of the atoms' spin on one Mn, it has 6 S at 2.29 to 2.52 Å, where Pm had 6 S at 2.85 Å, and lies 0.4 Å off the site, and 2 S atoms have moved 0.9 to 1.0 Å towards the defect's site, and two S have formed a bond of 2.10 Å. At a charge of 0, with four unpaired electrons and 89% of the atoms' spin on one Mn, it has 6 S at 2.48 to 2.96 Å, where Pm had 6 S at 2.85 Å. At a charge of −1, with five unpaired electrons and 99% of the atoms' spin on one Mn, it has 6 S at 2.76 to 2.79 Å, where Pm had 6 S at 2.85 Å.", "In DD-RSH-CAM some of the charge is in a band at a charge of −2, so that state is left out.", "At a charge of +4, DD-RSH-CAM leaves a force of 1.6 eV/Å, net of any in the perfect cell, on an atom of a localised state that misses being stable by 0.27 eV, so that state might gain up to some tenths of an eV by relaxing."]}, "run_times": {"this_property": ["Our DFT code, r²SCAN DFPT permittivity and Born charges with their ground state (12 atoms, 45 k-points, 288-point k-mesh for the field's response in a reduced basis, 336-point k-mesh for the sum of the electric susceptibility): 6.0 min on 16 vCPUs (Intel Xeon).", "Our DFT code, RPA@r²SCAN dielectric matrix at one q-point with its ground state (12 atoms, 3 k-points, 1,556 empty bands, 150 eV screening cutoff): 25 s on 16 vCPUs (AMD EPYC).", "Our DFT code, DD-RSH-CAM single point (12 atoms, 30 k-points): 2.3 min on 16 vCPUs (Intel Xeon).", "Our DFT code, DD-RSH-CAM's screened stand-in single point with band energies (12 atoms, 30 k-points, bands at 5 k-points): 2.2 min on 16 vCPUs (AMD EPYC).", "Our DFT code, r²SCAN single point, 2 runs (12 atoms): 15 s (30 k-points) and 28 s (100 k-points) on 4 vCPUs (Intel Xeon).", "Our DFT code, r²SCAN single point with band energies, 2 runs (12 atoms, 30 k-points): 12 s (bands at 77 k-points) and 14 s (bands at 51 k-points) on 16 vCPUs (Intel Xeon).", "Our DFT code, r²SCAN single point with band energies, 2 runs (12 atoms): 18 s (48 k-points, bands at 4 k-points) and 29 s (30 k-points, bands at 36 k-points) on 4 vCPUs (Intel Xeon).", "Our DFT code, HSE06 single point with band energies (12 atoms, 30 k-points, bands at 5 k-points): 2.4 min on 16 vCPUs (AMD EPYC).", "Our DFT code, r²SCAN DFPT Γ-point phonons, permittivity and Born charges with their ground state (12 atoms, 45 k-points, 288-point k-mesh for the field's response in a reduced basis, 336-point k-mesh for the sum of the electric susceptibility): 4.1 min on 16 vCPUs (AMD EPYC).", "pydefect, finite-size charge corrections, 51 runs: 1 to 3 s each on 4 vCPUs (AMD EPYC), summing to 1.7 min.", "Its runs, timed or not, include those on the perfect crystal, and the semilocal search for the defect's structures."]}}